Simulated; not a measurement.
{"series": "Crystals in Pnma with 4+4 As and 4+4+4 X in the primitive cell: Hall coefficients", "what_changes": "the element X, and at times its site or the structure's type", "about": "These values are gathered from the members' own records, and the series may have further members that aren't given here. A pair of members is compared in the methods that have both. The methods disagree on it if two put it in opposite orders, each by more than any stated margin, and it's otherwise too close to tell if one is within that margin. Signs are counted likewise. A percentage is null where the mean size is within the margin. Agreement between methods doesn't show that they're right.", "quantities": [{"quantity": "the mean weak-field Hall coefficient at 295 K, for equal mean free paths, in 1e-10 m³/C", "methods_and_checks": ["Plane-wave PAW DFT, on perfect crystals at zero pressure, some of which may really be disordered, or stable only at another pressure or temperature. The main method is r²SCAN. Every method takes the main one's 0 K lattice. The transport is semiclassical, and the scattering isn't calculated: all states are assumed to have equal paths. The mean is a third of the Hall tensor's trace, and is negative for electrons. Our Hall coefficients missed their lab check, which was fixed beforehand for equal paths. In 15 nonmagnetic compounds at room temperature, two of them silicides and none an aluminide, the main method's differed from the measured ones by a median 59%, with one sign wrong, and 5 of 14 elements' signs were wrong too. For equal times the compounds' differed by 57%, with no sign wrong. With the phonons' own scattering they differed by 39%, with no sign wrong, in the 14 that gave a value. Most of the measurements are of films or were read off figures, and three doubtful ones were left out. Other studies of three of our worst misses, which we looked for only afterwards, differ from those used by up to tenfold and lie nearer to ours, so these figures may overstate our errors up to twofold."], "members": [{"member": "Sc3As2 (Pnma)", "note": "In HSE06 the program warned of a possible lower state, with a gap or unpaired spins, though true metals can get that warning too. None was searched for. The mean Hall coefficient's sign depends on the scattering: r²SCAN's for equal paths is the opposite of that for equal times, and so may be wrong. In r²SCAN its bands' parts of the mean Hall coefficient for equal paths nearly cancel, so unequal scattering could change even its sign. In r²SCAN its ρλ differs 4.4-fold between directions, so a polycrystal's Hall coefficient can lie far from this mean.", "r²SCAN": -0.539, "PBEsol": -0.219, "LAK": -0.578, "HSE06": -0.882, "r²SCAN with spin–orbit coupling": -0.563}, {"member": "Zr3As2 (Pnma)", "note": "For a field along at least one axis, the Hall coefficient's sign depends on the scattering. In r²SCAN its bands' parts of the mean Hall coefficient for equal paths nearly cancel, so unequal scattering could change even its sign.", "r²SCAN": -3.53, "PBEsol": -2.65, "LAK": -3.1, "HSE06": -4.82, "r²SCAN with spin–orbit coupling": -4.21}, {"member": "Hf3As2 (Pnma)", "r²SCAN": -8.69, "PBEsol": -7.34, "LAK": -10.1, "HSE06": -11.2, "r²SCAN with spin–orbit coupling": -11.8}], "agreement": {"margin": 0.05, "all methods": {"on_each_member's_sign": {"agree": 3, "disagree": 0}, "on_each_pair's_order": {"agree": 3, "disagree": 0}}, "PBEsol against r²SCAN": {"on_each_member's_sign": {"agree": 3, "disagree": 0}, "on_each_pair's_order": {"agree": 3, "disagree": 0}, "mean_difference": 0.85, "mean_absolute_difference_as_percent_of_the_mean_size": 20.0, "mean_absolute_difference_in_changes_between_members_as_percent_of_their_mean_size": 12.6}, "LAK against r²SCAN": {"on_each_member's_sign": {"agree": 3, "disagree": 0}, "on_each_pair's_order": {"agree": 3, "disagree": 0}, "mean_difference": -0.34, "mean_absolute_difference_as_percent_of_the_mean_size": 14.7, "mean_absolute_difference_in_changes_between_members_as_percent_of_their_mean_size": 22.6}, "HSE06 against r²SCAN": {"on_each_member's_sign": {"agree": 3, "disagree": 0}, "on_each_pair's_order": {"agree": 3, "disagree": 0}, "mean_difference": -1.38, "mean_absolute_difference_as_percent_of_the_mean_size": 32.5, "mean_absolute_difference_in_changes_between_members_as_percent_of_their_mean_size": 26.6}, "r²SCAN with spin–orbit coupling against r²SCAN": {"on_each_member's_sign": {"agree": 3, "disagree": 0}, "on_each_pair's_order": {"agree": 3, "disagree": 0}, "mean_difference": -1.27, "mean_absolute_difference_as_percent_of_the_mean_size": 29.9, "mean_absolute_difference_in_changes_between_members_as_percent_of_their_mean_size": 37.9}}}, {"quantity": "the mean weak-field Hall coefficient at 295 K, for equal relaxation times, in 1e-10 m³/C", "methods_and_checks": ["Plane-wave PAW DFT, on perfect crystals at zero pressure, some of which may really be disordered, or stable only at another pressure or temperature. The main method is r²SCAN. Every method takes the main one's 0 K lattice. The transport is semiclassical, and the scattering isn't calculated: all states are assumed to have equal times. The mean is a third of the Hall tensor's trace, and is negative for electrons. Our Hall coefficients missed their lab check, which was fixed beforehand for equal paths. In 15 nonmagnetic compounds at room temperature, two of them silicides and none an aluminide, the main method's differed from the measured ones by a median 59%, with one sign wrong, and 5 of 14 elements' signs were wrong too. For equal times the compounds' differed by 57%, with no sign wrong. With the phonons' own scattering they differed by 39%, with no sign wrong, in the 14 that gave a value. Most of the measurements are of films or were read off figures, and three doubtful ones were left out. Other studies of three of our worst misses, which we looked for only afterwards, differ from those used by up to tenfold and lie nearer to ours, so these figures may overstate our errors up to twofold."], "members": [{"member": "Sc3As2 (Pnma)", "note": "In HSE06 the program warned of a possible lower state, with a gap or unpaired spins, though true metals can get that warning too. None was searched for. The mean Hall coefficient's sign depends on the scattering: r²SCAN's for equal paths is the opposite of that for equal times, and so may be wrong. In r²SCAN its bands' parts of the mean Hall coefficient for equal paths nearly cancel, so unequal scattering could change even its sign. In r²SCAN its ρλ differs 4.4-fold between directions, so a polycrystal's Hall coefficient can lie far from this mean.", "r²SCAN": 4.63, "PBEsol": 4.89, "LAK": 4.9, "HSE06": 4.19, "r²SCAN with spin–orbit coupling": 4.84}, {"member": "Zr3As2 (Pnma)", "note": "For a field along at least one axis, the Hall coefficient's sign depends on the scattering. In r²SCAN its bands' parts of the mean Hall coefficient for equal paths nearly cancel, so unequal scattering could change even its sign.", "r²SCAN": -12.0, "PBEsol": -9.04, "LAK": -12.2, "HSE06": -13.3, "r²SCAN with spin–orbit coupling": -14.1}, {"member": "Hf3As2 (Pnma)", "r²SCAN": -12.9, "PBEsol": -10.9, "LAK": -13.6, "HSE06": -14.7, "r²SCAN with spin–orbit coupling": -19.4}], "agreement": {"margin": 0.05, "all methods": {"on_each_member's_sign": {"agree": 3, "disagree": 0}, "on_each_pair's_order": {"agree": 3, "disagree": 0}}, "PBEsol against r²SCAN": {"on_each_member's_sign": {"agree": 3, "disagree": 0}, "on_each_pair's_order": {"agree": 3, "disagree": 0}, "mean_difference": 1.74, "mean_absolute_difference_as_percent_of_the_mean_size": 17.7, "mean_absolute_difference_in_changes_between_members_as_percent_of_their_mean_size": 15.4}, "LAK against r²SCAN": {"on_each_member's_sign": {"agree": 3, "disagree": 0}, "on_each_pair's_order": {"agree": 3, "disagree": 0}, "mean_difference": -0.21, "mean_absolute_difference_as_percent_of_the_mean_size": 4.0, "mean_absolute_difference_in_changes_between_members_as_percent_of_their_mean_size": 5.5}, "HSE06 against r²SCAN": {"on_each_member's_sign": {"agree": 3, "disagree": 0}, "on_each_pair's_order": {"agree": 3, "disagree": 0}, "mean_difference": -1.18, "mean_absolute_difference_as_percent_of_the_mean_size": 12.0, "mean_absolute_difference_in_changes_between_members_as_percent_of_their_mean_size": 7.8}, "r²SCAN with spin–orbit coupling against r²SCAN": {"on_each_member's_sign": {"agree": 3, "disagree": 0}, "on_each_pair's_order": {"agree": 3, "disagree": 0}, "mean_difference": -2.8, "mean_absolute_difference_as_percent_of_the_mean_size": 29.8, "mean_absolute_difference_in_changes_between_members_as_percent_of_their_mean_size": 38.3}}}, {"quantity": "the transverse magnetoresistance at 295 K, in 10 T and for a path of 10 nm, in %", "methods_and_checks": ["Plane-wave PAW DFT, on perfect crystals at zero pressure, some of which may really be disordered, or stable only at another pressure or temperature. The main method is r²SCAN. Every method takes the main one's 0 K lattice. The transport is semiclassical, and the scattering isn't calculated: all states are assumed to have equal paths. It's a mean over three axes at right angles, and has no lab check."], "members": [{"member": "Sc3As2 (Pnma)", "note": "In HSE06 the program warned of a possible lower state, with a gap or unpaired spins, though true metals can get that warning too. None was searched for.", "r²SCAN": 1.3, "PBEsol": 1.7, "LAK": 1.2, "HSE06": 1.1, "r²SCAN with spin–orbit coupling": 2.5}, {"member": "Zr3As2 (Pnma)", "r²SCAN": 5.3, "PBEsol": 5.2, "LAK": 5.2, "HSE06": 5.1, "r²SCAN with spin–orbit coupling": 5.7}, {"member": "Hf3As2 (Pnma)", "r²SCAN": 2.8, "PBEsol": 2.9, "LAK": 2.7, "HSE06": 2.5, "r²SCAN with spin–orbit coupling": 2.7}], "agreement": {"margin": 0.01, "all methods": {"on_each_member's_sign": {"agree": 3, "disagree": 0}, "on_each_pair's_order": {"agree": 3, "disagree": 0}}, "PBEsol against r²SCAN": {"on_each_member's_sign": {"agree": 3, "disagree": 0}, "on_each_pair's_order": {"agree": 3, "disagree": 0}, "mean_difference": 0.133, "mean_absolute_difference_as_percent_of_the_mean_size": 6.4, "mean_absolute_difference_in_changes_between_members_as_percent_of_their_mean_size": 12.5}, "LAK against r²SCAN": {"on_each_member's_sign": {"agree": 3, "disagree": 0}, "on_each_pair's_order": {"agree": 3, "disagree": 0}, "mean_difference": -0.1, "mean_absolute_difference_as_percent_of_the_mean_size": 3.2, "mean_absolute_difference_in_changes_between_members_as_percent_of_their_mean_size": 0.0}, "HSE06 against r²SCAN": {"on_each_member's_sign": {"agree": 3, "disagree": 0}, "on_each_pair's_order": {"agree": 3, "disagree": 0}, "mean_difference": -0.233, "mean_absolute_difference_as_percent_of_the_mean_size": 7.4, "mean_absolute_difference_in_changes_between_members_as_percent_of_their_mean_size": 2.5}, "r²SCAN with spin–orbit coupling against r²SCAN": {"on_each_member's_sign": {"agree": 3, "disagree": 0}, "on_each_pair's_order": {"agree": 3, "disagree": 0}, "mean_difference": 0.5, "mean_absolute_difference_as_percent_of_the_mean_size": 18.1, "mean_absolute_difference_in_changes_between_members_as_percent_of_their_mean_size": 32.5}}}]}